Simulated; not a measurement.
{"formula": "Hf2RuAu", "space_group": "P4/mmm", "property": "Mössbauer parameters", "of": {"nucleus": "99Ru"}, "method": {"name": "r²SCAN", "program": "dft", "known_error": "In our tests its isomer shifts missed 11 measured ones by 0.06 mm/s on average, of a range of 1.9."}, "notes": ["The parameters are for atoms at rest. Velocities are for the γ ray of 89.4 keV. The coupling is eQVzz, for the excited level's tabulated quadrupole moment Q of +231 mb (Stone, IAEA, INDC(NDS)-0833, 2021).", "The isomer shift is against Ru metal, from the density at the nucleus by a straight line that is fitted to the measured shifts of 11 sites. Four of those are complex ions, which we calculated in salts of our own choice. We haven't compared this nucleus's calculated couplings with measured ones.", "Spin–orbit coupling is left out, which can move the gradients at and beside Hf and Au. In our tests it moved some heavy elements' by next to nothing, and Bi's in Bi₂Se₃ by over half."], "structure": {"cell": {"a": 3.208, "c": 7.065}, "sites": [["Hf", "2g", 0, 0, 0.232], ["Ru", "1c", 0.5, 0.5, 0], ["Au", "1d", 0.5, 0.5, 0.5]], "relaxed_in": "r²SCAN", "starting_structure": "a calculated one from the Alexandria database"}, "values": {"sites": {"Ru": {"isomer_shift_mm_per_s": -0.02, "quadrupole_coupling_mm_per_s": 0.06, "Vzz_1e21_V_per_m2": 0.73, "asymmetry": 0, "Vzz_axis": "along c"}}}, "ground_state": {"method": "r²SCAN", "program": "dft", "energy_above_hull_meV_per_atom": 101, "magnetic_order": "none"}, "notes_on_the_results": {"notes": ["By Löwdin's projections, Ru's d orbitals hold 7.40 electrons, and dxy + dx²−y² − (dxz + dyz)/2 − dz² is −0.10, with z along the axis of Vzz. These counts move charge from anions to cations, so they compare only between sites with like neighbours, and to about 0.03 electron. A positive imbalance makes Vzz more positive, but uneven p orbitals, which aren't counted, often outweigh it."]}, "run_times": {"this_property": ["r²SCAN single point with electric field gradients (4 atoms, 13,750 k-points): 16 s on 16 vCPUs (AMD EPYC).", "r²SCAN single point with electric field gradients (4 atoms, 5,184 k-points): 54 s on 4 vCPUs (Intel Xeon).", "r²SCAN single point (4 atoms, 2,890 k-points): 21 s on 4 vCPUs (AMD EPYC).", "Together these used 9.3 vCPU-minutes."]}}